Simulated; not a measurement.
{"formula": "TaCu2Zn3", "space_group": "P4/mmm", "property": "relaxed structure and formation energy", "method": {"name": "r²SCAN", "program": "dft", "known_error": "On alloys and other crystals with few anions or none in our tests, it missed measured formation enthalpies by 0.05 eV per atom and volumes by 1.5% on average. Its competing phases and elements may have used any of our builds. Put on one zero, their energies agreed within 0.13 meV per atom in nine of ten, but about one magnetic run in fifty ended in another state."}, "notes": ["A learned potential took the relaxation's first steps, and DFT finished it. No distortion of lower symmetry was looked for, except any that an order of spins or orbitals brings, so the crystal may be unstable against one.", "The values with spin–orbit coupling rest on a further run, with no atom moved. All the others leave it out.", "The hull is built from a list of measured and predicted phases of these elements, in the same method. Most of those were relaxed by a learned potential and then loosely by DFT, which in a few left the potential's cell as it was.", "In our tests the cohesive energies of 22 transition metals missed by 0.4 eV per atom on average, and a compound carries its elements' errors in proportion.", "The states at the Fermi level are averaged over about 0.1 eV.", "A label such as Zn1 counts that element's sites, in the structure's order.", "The formation energy is relative to bcc Ta, fcc Cu and hcp Zn.", "Our list of phases has no other structure of this formula, so none was compared."], "values": {"formation_energy_eV_per_atom": -0.085, "energy_above_hull_meV_per_atom": 39, "cohesive_energy_eV_per_atom": 3.44, "band_gap_eV": 0.0, "states_at_fermi_level_per_eV_per_atom": 0.33, "unenhanced_sommerfeld_coefficient_mJ_per_K2_per_mol_of_atoms": 0.77, "density_g_per_cm3": 10.32, "volume_Å3_per_atom": 13.52, "magnetic_order": "none", "formation_energy_with_spin_orbit_eV_per_atom": -0.084, "band_gap_with_spin_orbit_eV": 0.0, "states_at_fermi_level_with_spin_orbit_per_eV_per_atom": 0.33, "dimensions_of_bonding": 3, "is_polar": false, "nearest_neighbours_Å": {"Cu–Zn": 2.52, "Ta–Zn": 2.8}, "neighbours": {"Ta": "8 Zn at 2.80 Å and 4 Ta at 2.86 Å [cuboctahedron]", "Cu": "8 Zn (4 at 2.52 and 4 at 2.53 Å) and 4 Cu at 2.86 Å", "Zn1": "8 Cu at 2.53 Å and 4 Zn at 2.86 Å", "Zn2": "4 Cu at 2.52 Å, 4 Ta at 2.80 Å and 4 Zn at 2.86 Å"}, "shortest_distances_of_other_pairs_Å": {"Ta–Cu": 3.44}, "lowest_mixture_of_other_formulas": [{"formula": "Cu5Zn8", "space_group": "I-43m", "share_of_atoms": 0.399, "formation_energy_eV_per_atom": -0.126, "structure_is_from": "the Materials Project"}, {"formula": "Ta6Zn7", "space_group": "R-3m", "share_of_atoms": 0.361, "formation_energy_eV_per_atom": -0.154, "structure_is_from": "the Materials Project"}, {"formula": "Cu3Zn", "space_group": "Pm-3m", "share_of_atoms": 0.24, "formation_energy_eV_per_atom": -0.076, "structure_is_by_analogy": true}], "energy_above_that_mixture_meV_per_atom": 39}, "structure": {"cell": {"a": 2.857, "c": 9.936}, "sites": [["Ta", "1a", 0, 0, 0], ["Cu", "2g", 0, 0, 0.3466], ["Zn", "1d", 0.5, 0.5, 0.5], ["Zn", "2h", 0.5, 0.5, 0.1954]], "relaxed_in": "r²SCAN", "before_relaxation": {"source": "a calculated one from the Alexandria database", "space_group": "P4/mmm", "cell": {"a": 2.875, "c": 10.208}, "sites": [["Ta", "1a", 0, 0, 0], ["Cu", "2g", 0, 0, 0.3463], ["Zn", "1d", 0.5, 0.5, 0.5], ["Zn", "2h", 0.5, 0.5, 0.1937]]}}, "notes_on_the_results": {"notes": ["No lower state came from starting with parallel or opposed spins."]}, "run_times": {"relaxation_and_ground_state": ["The learned potential PET-MAD, first guess at the structure, which DFT may not use (6 atoms): 12 s on 4 vCPUs (AMD EPYC).", "r²SCAN single point, 11 runs: from 7 s (6 atoms, 392 k-points, light settings) to 23 s (12 atoms, 200 k-points, spin-polarised, light settings) on 4 vCPUs (AMD EPYC), summing to 2.4 min.", "r²SCAN relaxation (6 atoms, 486 k-points, 5 steps): 16 s on 4 vCPUs (AMD EPYC).", "r²SCAN relaxation (6 atoms, 1,152 k-points, 5 steps): 9 s on 16 vCPUs (AMD EPYC).", "r²SCAN single point with band energies (6 atoms, 588 k-points, bands at 256 k-points): 14 s on 4 vCPUs (AMD EPYC).", "r²SCAN single point with density of states (6 atoms, 200 k-points, 1,600-point k-mesh for the density of states): 15 s on 4 vCPUs (AMD EPYC).", "r²SCAN+SOC single point with density of states (6 atoms, 200 k-points, 1,600-point k-mesh for the density of states): 16 s on 16 vCPUs (AMD EPYC).", "Together these used 20 vCPU-minutes."]}}